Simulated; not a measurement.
{"formula": "Y5MgAl4", "space_group": "P4/mmm", "property": "relaxed structure and formation energy", "method": {"name": "r²SCAN", "program": "dft", "known_error": "On alloys and other crystals with few anions or none in our tests, it missed measured formation enthalpies by 0.05 eV per atom and volumes by 1.5% on average. Its competing phases and elements may have used any of our builds. Put on one zero, their energies agreed within 0.13 meV per atom in nine of ten, but about one magnetic run in fifty ended in another state."}, "notes": ["A learned potential took the relaxation's first steps, and DFT finished it. No distortion of lower symmetry was looked for, except any that an order of spins or orbitals brings, so the crystal may be unstable against one.", "The hull is built from a list of measured and predicted phases of these elements, in the same method. Most of those were relaxed by a learned potential and then loosely by DFT, which in a few left the potential's cell as it was.", "In our tests the cohesive energies of 22 transition metals missed by 0.4 eV per atom on average, and a compound carries its elements' errors in proportion.", "The states at the Fermi level are averaged over about 0.1 eV.", "A label such as Y1 counts that element's sites, in the structure's order.", "The formation energy is relative to hcp Y (ferromagnetic in r²SCAN, unlike the real metal; the moments lower that metal by about 40 meV per Y atom), hcp Mg and fcc Al.", "Our list of phases has no other structure of this formula, so none was compared."], "values": {"formation_energy_eV_per_atom": -0.382, "energy_above_hull_meV_per_atom": 33, "cohesive_energy_eV_per_atom": 4.05, "band_gap_eV": 0.0, "states_at_fermi_level_per_eV_per_atom": 0.44, "unenhanced_sommerfeld_coefficient_mJ_per_K2_per_mol_of_atoms": 1.03, "density_g_per_cm3": 3.96, "volume_Å3_per_atom": 24.16, "magnetic_order": "none", "dimensions_of_bonding": 3, "is_polar": false, "nearest_neighbours_Å": {"Y–Al": 3.12, "Y–Mg": 3.25}, "neighbours": {"Y1": "8 Al at 3.13 Å and 6 Y (2 at 3.55 and 4 at 3.64 Å)", "Y2": "8 Al (4 at 3.13 and 4 at 3.15 Å) and 6 Y (1 at 3.55, 1 at 3.57 and 4 at 3.64 Å)", "Y3": "4 Al at 3.12 Å, 4 Mg at 3.25 Å and 5 Y (1 at 3.57 and 4 at 3.64 Å)", "Mg": "8 Y at 3.25 Å and 4 Mg at 3.64 Å", "Al1": "8 Y at 3.13 Å", "Al2": "8 Y (4 at 3.12 and 4 at 3.15 Å)"}, "shortest_distances_of_other_pairs_Å": {"Al–Al": 3.55, "Mg–Al": 3.74}, "lowest_mixture_of_other_formulas": [{"formula": "YAl", "space_group": "Pbcm", "share_of_atoms": 0.6, "formation_energy_eV_per_atom": -0.479, "structure_is_by_analogy": true}, {"formula": "Y2MgAl", "space_group": "Fm-3m", "share_of_atoms": 0.4, "formation_energy_eV_per_atom": -0.319, "structure_is_from": "the Materials Project"}], "energy_above_that_mixture_meV_per_atom": 33}, "structure": {"cell": {"a": 3.642, "c": 18.218}, "sites": [["Y", "1a", 0, 0, 0], ["Y", "2g", 0, 0, 0.1951], ["Y", "2g", 0, 0, 0.3912], ["Mg", "1d", 0.5, 0.5, 0.5], ["Al", "2h", 0.5, 0.5, 0.0974], ["Al", "2h", 0.5, 0.5, 0.2949]], "relaxed_in": "r²SCAN", "before_relaxation": {"source": "a calculated one from the Alexandria database", "space_group": "P4/mmm", "cell": {"a": 3.636, "c": 18.298}, "sites": [["Y", "1a", 0, 0, 0], ["Y", "2g", 0, 0, 0.1952], ["Y", "2g", 0, 0, 0.3912], ["Mg", "1d", 0.5, 0.5, 0.5], ["Al", "2h", 0.5, 0.5, 0.0975], ["Al", "2h", 0.5, 0.5, 0.2951]]}}, "notes_on_the_results": {"notes": ["The relaxed crystal is itself among the listed phases, one from Alexandria.", "No lower state came from starting with parallel or opposed spins."]}, "run_times": {"relaxation_and_ground_state": ["The learned potential PET-MAD, first guess at the structure, which DFT may not use (10 atoms): 11 s on 4 vCPUs (Intel Xeon).", "r²SCAN single point, 10 runs: from 8 s (10 atoms, 196 k-points, light settings) to 22 s (20 atoms, 64 k-points, spin-polarised, light settings) on 4 vCPUs (AMD EPYC), summing to 2.5 min.", "r²SCAN single point, 3 runs (20 atoms, spin-polarised, light settings): from 7 s (81 k-points) to 15 s (64 k-points) on 16 vCPUs (AMD EPYC), summing to 33 s.", "r²SCAN relaxation (10 atoms, 162 k-points, 5 steps): 10 s on 16 vCPUs (AMD EPYC).", "r²SCAN single point with band energies (10 atoms, 256 k-points, bands at 124 k-points): 11 s on 16 vCPUs (AMD EPYC).", "Together these used 25 vCPU-minutes."]}}